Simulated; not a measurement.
{"formula": "Ca4MgAu", "space_group": "F-43m", "property": "plasma frequency and Fermi velocity", "method": {"name": "r²SCAN", "program": "The DFT code and BoltzTraP2 26.3.1", "known_error": "In our tests on 28 metals, its plasma frequencies missed the measured ones by 13% in the median and were mostly too high, most of all in the magnets Fe and FeSn, at 1.7 and 2.6 times the measured."}, "notes": ["BoltzTraP2 interpolated the bands from 511 irreducible k-points. The sums over the Fermi surface are at 300 K, without spin–orbit coupling. The plasma frequency is Drude's, unscreened. All electrons are taken to have one mean free path λ, which isn't calculated. Correlations that make electrons heavier are left out."], "structure": {"cell": {"a": 14.633}, "sites": [["Ca", "16e", 0.0969, 0.0969, 0.0969], ["Ca", "24f", 0.3094, 0, 0], ["Ca", "24g", 0.5556, 0.25, 0.25], ["Mg", "16e", 0.3273, 0.3273, 0.3273], ["Au", "16e", 0.8902, 0.8902, 0.8902]], "relaxed_in": "r²SCAN", "starting_structure": "a calculated one from the Materials Cloud three-dimensional crystals database, as copied in the data set Massive Atomic Diversity"}, "values": {"plasma_frequency_eV": 2.53, "rms_fermi_velocity_1e5_m_per_s": 2.95, "resistivity_times_mean_free_path_1e-16_ohm_m2": 24.1}, "ground_state": {"method": "r²SCAN", "program": "dft", "energy_above_hull_meV_per_atom": 0, "magnetic_order": "none"}, "run_times": {"this_property": ["r²SCAN single point with band energies, 11 runs (24 atoms, 4×4×4 k-mesh): from 17 s (bands at 10 k-points) to 3.4 min (bands at 511 k-points) on 16 vCPUs, summing to 21 min.", "BoltzTraP2, band interpolation and Boltzmann transport, 6 runs (24 atoms, 14 bands): from 3 s (35 irreducible k-points) to 10 s (511 irreducible k-points) on 4 vCPUs (AMD EPYC), summing to 30 s.", "Together these used 5.5 vCPU-hours."]}}